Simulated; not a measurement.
{"formula": "Mg6MnS8", "space_group": "Fm-3m", "property": "magnetic ground state among collinear orders", "method": {"name": "r²SCAN", "program": "dft", "known_error": "On insulators without a U in our tests, it told rightly whether a magnet has a net moment or is an antiferromagnet in 124 of 135, missed measured ordered moments by 0.4 μB on average, and gave an order to 9 of 22 that really have none. Its competing phases and elements may have used one too. Put on one zero, their energies agreed within 0.13 meV per atom in nine of ten, but about one magnetic run in fifty ended in another state."}, "notes": ["The moments are spins alone, and a site's is that within a sphere whose radius is about 0.4 of its atom's shortest bond.", "A label such as S2 counts that element's sites, in the structure's order."], "caution": "Some of these results are doubtful; see the notes after them.", "structure": {"cell": {"a": 10.321}, "sites": [["Mg", "24d", 0, 0.25, 0.25], ["Mn", "4a", 0, 0, 0], ["S", "8c", 0.25, 0.25, 0.25], ["S", "24e", 0.2322, 0, 0]], "relaxed_in": "r²SCAN", "starting_structure": "a calculated one, made by putting other elements into a structure from the Materials Project or the Crystallography Open Database and relaxing it with the learned potential PET-OMat"}, "values": {"magnetic_order": "antiferromagnetic", "kind_of_order_is_decided_in_this_method": true, "net_moment_μB_per_formula_unit": 0.0, "site_moments_μB": {"Mn": [3.12, -3.12], "S2": [0.05, -0.05]}, "list_of_orders": [{"order": "the ground state's order (spins opposed in 2/3 of the Mn–Mn pairs at 7.30 Å)", "energy_meV_per_magnetic_atom": -5.6}, {"order": "spins opposed in half of the Mn–Mn pairs at 7.30 Å", "energy_meV_per_magnetic_atom": -4.5}, {"order": "parallel spins", "energy_meV_per_magnetic_atom": 0}]}, "ground_state": {"method": "r²SCAN", "program": "dft", "energy_above_hull_meV_per_atom": 14}, "notes_on_the_results": {"notes": ["By their coarse meshes of k-points, the list's energies can be several meV off.", "Spins are opposed in 2/3 of the Mn–Mn pairs at 7.30 Å and in none at 10.32 Å. The spins form alternating (100) layers, 5.2 Å apart. With its spins parallel, the net moment is 3.00 μB per formula unit, which counts the spin outside the spheres too.", "This is the lowest state found from three collinear starts. The list's distances and energies, per Mn, are from rougher runs with fewer k-points, on the structure relaxed from parallel spins. With the full k-points, and relaxed only where that promised a gain, this state lies 5.5 meV per Mn below parallel spins. Relaxing this order promised next to no gain, so its structure is the one to which the parallel start relaxed.", "Without a U, the gap in r²SCAN of a compound with moments on an open d shell can be several times too narrow."]}}